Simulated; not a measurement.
{"formula": "Pd2GeO6", "space_group": "C2/m", "property": "Seebeck coefficient against doping and temperature", "of": {"carriers": "holes"}, "method": {"name": "Boltzmann equation at a constant relaxation time, on HSE06's bands with spin–orbit coupling, as our own script fitted them to its levels and r²SCAN's", "program": "The DFT code and BoltzTraP2 26.3.1", "known_error": "In our only tests with gaps over 1 eV in r²SCAN, on three oxides and TiCoSb, whose gaps reach 2.2 eV, it fell short of all 14 measured coefficients, typically by a third."}, "notes": ["BoltzTraP2 interpolated the bands from 302 k-points that symmetry leaves distinct, and misses further points near the edges by about 1 meV.", "Each mass is that of one parabolic band with as many holes and the same conductivity or Seebeck coefficient.", "The values without an axis are for grains of all orientations side by side. In so low a symmetry the axes are the conductivity's principal ones, which are found anew at each doping and temperature.", "While one sign of carrier conducts, the coefficient depends on how the relaxation time changes with energy, and not on its length. The second set of values has scattering in proportion to the density of states, which in doped crystals missed measurements by more, nearly always falling short, and sometimes had the wrong sign.", "Doping only moves the Fermi level in the static crystal's bands, which is crude at 10²¹ per cm³. Phonon drag and polarons are left out, and whether the crystal can be so doped or so heated isn't calculated.", "The remaining notes are on the crystal's structure and ground state.", "In our tests on compounds of Rh, Ir, Pd, Pt or Au with oxygen or a halogen, the gap in r²SCAN+rVV10 was typically 30 to 50% narrower than HSE06's, which may itself be too wide."], "caution": "Some of these results are doubtful; see the notes after them.", "structure": {"cell": {"a": 12.231, "b": 2.971, "c": 5.565, "beta": 96.67}, "sites": [["Pd", "4i", 0.3362, 0, 0.6696], ["Ge", "2a", 0, 0, 0], ["O", "4i", 0.1545, 0, 0.0885], ["O", "4i", 0.1725, 0, 0.5713], ["O", "4i", 0.4984, 0, 0.7743]], "relaxed_in": "r²SCAN+rVV10", "starting_structure": "a calculated one from the Alexandria database"}, "values": {"net_doping_per_cm3": [1e+18, 1e+19, 1e+20, 1e+21], "seebeck_coefficient_microvolt_per_K": {"300 K": [700, 502, 308, 142], "600 K": [797, 599, 401, 210], "900 K": [840, 642, 444, 248]}, "seebeck_coefficient_with_scattering_by_density_of_states_microvolt_per_K": {"300 K": [627, 430, 236, 72], "600 K": [730, 532, 335, 152], "900 K": [790, 592, 394, 204]}, "seebeck_coefficient_by_axis_microvolt_per_K": {"best conducting": {"300 K": [684, 486, 290, 115], "600 K": [768, 570, 372, 181], "900 K": [812, 613, 415, 273]}, "second": {"300 K": [702, 504, 355, 202], "600 K": [843, 644, 446, 249], "900 K": [869, 671, 473, 220]}, "third": {"300 K": [743, 546, 308, 132], "600 K": [790, 592, 394, 204], "900 K": [844, 646, 448, 254]}}, "conductivity_over_relaxation_time_1e18_per_ohm_m_s": {"300 K": [0.0099, 0.099, 0.98, 8.8], "600 K": [0.0077, 0.077, 0.77, 7.2], "900 K": [0.0063, 0.063, 0.62, 5.9]}, "conductivity_over_relaxation_time_by_axis_1e18_per_ohm_m_s": {"best conducting": {"300 K": [0.017, 0.17, 1.7, 14], "600 K": [0.011, 0.11, 1.1, 9.4], "900 K": [0.0077, 0.077, 0.76, 7.2]}, "second": {"300 K": [0.0064, 0.064, 0.64, 7.2], "600 K": [0.0075, 0.075, 0.76, 7.8], "900 K": [0.0073, 0.073, 0.73, 6.9]}, "third": {"300 K": [0.0064, 0.064, 0.63, 5.7], "600 K": [0.0048, 0.048, 0.47, 4.3], "900 K": [0.0038, 0.038, 0.38, 3.6]}}, "fermi_level_below_the_valence_band_top_eV": {"300 K": [-0.14, -0.08, -0.02, 0.06], "600 K": [-0.36, -0.24, -0.12, 0.02], "900 K": [-0.59, -0.41, -0.23, -0.04]}, "conductivity_mass_in_electron_masses": {"300 K": [2.8, 2.9, 2.9, 3.2], "600 K": [3.6, 3.6, 3.7, 3.9], "900 K": [4.5, 4.5, 4.5, 4.8]}, "seebeck_mass_in_electron_masses": {"300 K": [5.0, 5.0, 5.0, 5.7], "600 K": [5.2, 5.2, 5.3, 5.2], "900 K": [4.9, 4.9, 4.9, 4.8]}, "highest_power_factor_over_relaxation_time_1e10_W_per_m_K2_s": {"300 K": 18, "600 K": 32, "900 K": 37}, "doping_at_that_power_factor_per_cm3": {"300 K": 1e+21, "600 K": 1e+21, "900 K": 1e+21}, "seebeck_coefficient_at_that_power_factor_microvolt_per_K": {"300 K": 142, "600 K": 210, "900 K": 248}, "gap_of_these_bands_eV": 2.85}, "ground_state": {"method": "r²SCAN+rVV10", "program": "dft", "energy_above_hull_meV_per_atom": 76, "magnetic_order": "none"}, "notes_on_the_results": {"notes": ["The bands are r²SCAN's, corrected by a fit to HSE06's own levels at 61 k-points. Near the edges the fit misses a point that is left out of it by about 7 meV, on average.", "The bands have a gap of 2.85 eV, against a gap of 1.54 eV in r²SCAN with spin–orbit coupling.", "Within 0.3 eV of their top, the valence bands have maxima at a point near k = (0.99, 0.13, 0) (2 valleys), at a point near k = (0.99, 0.17, −0.5) (2 valleys, 0.08 eV lower) and at a point near k = (0.36, 0.17, 0.32) (4 valleys, 0.30 eV lower). Here k is in the reciprocal axes of the conventional cell. Valleys with a barrier of under 15 meV between them count as one.", "The highest power factor is sought among the dopings of 10¹⁷ to 10²¹ per cm³ that give the coefficient the carriers' own sign, and leave the Fermi level within 0.5 eV of the gap. At 300, 600 and 900 K it is still rising at one of those limits."]}, "run_times": {"this_property": ["r²SCAN single point, 2 runs (9 atoms): 6 s (96 k-points) and 18 s (450 k-points) on 4 vCPUs (AMD EPYC).", "r²SCAN single point with band energies, 3 runs (9 atoms, 96 k-points): from 8 s (bands at 15 k-points) to 14 s (bands at 183 k-points) on 4 vCPUs (AMD EPYC), summing to 35 s.", "r²SCAN+SOC single point with band energies, 5 runs (9 atoms, 96 k-points): from 8 s (bands at 64 k-points) to 25 s (bands at 128 k-points) on 16 vCPUs, summing to 63 s.", "Gaussian-process model of a hybrid's correction to the bands, 3 runs: 1 to 2 s each on 4 vCPUs (AMD EPYC), summing to 5 s.", "HSE06+SOC single point with band energies, 2 runs (9 atoms, 36 k-points, light settings): 29 s (bands at 20 k-points) and 72 s (bands at 28 k-points) on 16 vCPUs (Intel Xeon).", "BoltzTraP2, band interpolation and Boltzmann transport (9 atoms, 10 bands, 302 irreducible k-points): 5 s on 4 vCPUs (AMD EPYC).", "BoltzTraP2, band interpolation and search for valleys (9 atoms, 10 bands, 302 irreducible k-points): 4 s on 4 vCPUs (AMD EPYC).", "Together these used 49 vCPU-minutes."]}}